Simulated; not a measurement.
{"formula": "CuMnPtS4", "space_group": "Imma", "property": "orbital make-up of the electronic states", "method": {"name": "r²SCAN, with Löwdin's projections of the states", "program": "our DFT code", "known_error": "In our tests on 61 crystals, our DFT code and VASP agreed within 0.05 eV on a centre and 1 point on a share nine times in ten, but another choice of orbitals often changes a share by 10 to 60% of itself, and typically moves a centre by 0.1 eV, or by 0.3 for an early metal's d and 0.7 for a metal's p."}, "notes": ["Our DFT code projects the states on free atoms' orbitals, made orthogonal by Löwdin's method, and our own script averages over energy, so counts and shares are approximate.", "A shell's centre is the mean energy of the middle 80% of its filled states, over all its element's atoms, and its marks are the means around their 10% and 90% points. Its count includes its share of the bonds, so a formally empty shell has one too.", "Energies are from the Fermi level, and states are counted down to −12 eV, or −17 for S 3p. A shell may have gaps between its marks, so its centre is a mean and needn't be a level. Weight in a distant band can pull a mark far out, and the centre too.", "Densities of states are of both spins, and are converged to about 5%, except beside narrow peaks and in dips. Those at the Fermi level are averaged over about 0.1 eV, so beside a steep edge they take in its tail.", "The rest of the states lies in shells that aren't named, such as most elements' outer s, or in no orbital, as between the atoms. Most metals' empty p shells aren't projected on, so their neighbours' counts and shares take in part of that weight.", "These states are calculated without spin–orbit coupling, which would split Pt 5d.", "The remaining notes are on the crystal's structure and ground state.", "r²SCAN can give a metal moments that are too large, or that the real one lacks, and can choose the wrong order."], "caution": "The crystal's structure or ground state is in some doubt; see the notes after the results.", "structure": {"cell": {"a": 6.792, "b": 7.082, "c": 10.235}, "sites": [["Cu", "4e", 0, 0.25, 0.6423], ["Mn", "4c", 0.25, 0.25, 0.25], ["Pt", "4a", 0, 0, 0], ["S", "8h", 0, 0.0152, 0.2336], ["S", "8i", 0.2391, 0.25, 0.0008]], "relaxed_in": "r²SCAN", "starting_structure": "a calculated one from the Alexandria database"}, "values": {"filled_shells": {"Cu 3d": {"electrons_per_atom": 9.7, "centre_eV": -2.56, "lower_mark_eV": -4.3, "upper_mark_eV": -1.3}, "Mn 3d": {"electrons_per_atom": 5.3, "centre_eV": -3.63, "lower_mark_eV": -5.4, "upper_mark_eV": -1.6}, "Pt 5d": {"electrons_per_atom": 8.2, "centre_eV": -4.81, "lower_mark_eV": -6.8, "upper_mark_eV": -2.4}, "S 3p": {"electrons_per_atom": 4.7, "centre_eV": -4.24, "lower_mark_eV": -6.8, "upper_mark_eV": -1.3}}, "states_at_the_fermi_level_per_eV_per_atom": 0.082, "mean_states_per_eV_per_atom_in_ranges_from_the_fermi_level": {"−1.5 to 0 eV": 0.41, "−0.3 to 0 eV": 0.13, "0 to 0.3 eV": 0.17, "0 to 1.5 eV": 0.43}, "shares_at_the_fermi_level_percent": {"S 3p": 51, "Mn 3d": 28, "Cu 3d": 7, "Pt 5d": 7, "the rest": 7}, "states_at_the_fermi_level_per_eV_per_atom_of_its_element": {"Cu 3d": 0.042, "Mn 3d": 0.16, "Pt 5d": 0.04, "S 3p": 0.073}}, "ground_state": {"method": "r²SCAN", "program": "our DFT code", "energy_above_hull_meV_per_atom": 0, "magnetic_order": "antiferromagnetic"}, "notes_on_the_results": {"notes": ["Within 1.5 eV of the Fermi level the density of states, per eV and atom and averaged over about 0.1 eV, is highest (0.80) at the lower end of that range. Within 1.5 eV of the Fermi level it is lowest (0.077) at −0.05 eV.", "The remaining notes are on the crystal's structure and ground state.", "The ground state's bands, in r²SCAN, touch or overlap only slightly, and that functional can close a real gap."]}, "run_times": {"this_property": ["Our DFT code, r²SCAN single point with density of states (14 atoms, 7×7×7 k-mesh, 13×13×13 k-mesh for the density of states, spin-polarised): 2.5 min on 16 vCPUs (AMD EPYC)."]}}